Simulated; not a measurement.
{"formula": "UO2(OH)2", "space_group": "Pbca", "property": "electric field gradients and quadrupole couplings", "method": {"name": "r²SCAN+rVV10", "program": "dft", "known_error": "In our tests on 74 crystals, 83 quadrupole couplings of various elements lay typically 10% from the measured ones, and within 25% four times in five, though small ones can be far off."}, "notes": ["The gradients are for atoms at rest. Vzz is the tensor's principal value of largest size. A coupling is the size of eQVzz/h, for the isotope's tabulated quadrupole moment Q (Stone, IAEA, INDC(NDS)-0833, 2021). A site's number counts its element's sites in the structure's order. The gradients are calculated with harder PAW data than usual, which can change the gradients at elements other than U by about a tenth.", "Spin–orbit coupling is left out, which can move the gradients at and beside U. In our tests it moved some heavy elements' by next to nothing, and Bi's in Bi₂Se₃ by over half.", "Our tests had no ²H. Where water or a CH₃, NH₃ or NH₄ group turns, a measured coupling is an average, and can be far smaller.", "The remaining notes are on the crystal's structure and ground state.", "Where empty 5f levels set the gap, that in r²SCAN+rVV10 can be far narrower than a hybrid functional's, and we haven't tested it against measurement.", "With spin–orbit coupling a gap in r²SCAN+rVV10 is usually too narrow, so it needn't be nearer the real one than the gap without."], "caution": "The crystal's structure or ground state is in some doubt; see the notes after the results.", "structure": {"cell": {"a": 5.631, "b": 6.169, "c": 9.836}, "sites": [["U", "4a", 0, 0, 0], ["O", "8c", 0.146, 0.036, 0.1615], ["O", "8c", 0.1823, 0.1986, 0.4189], ["H", "8c", 0.1534, 0.1634, 0.323]], "relaxed_in": "r²SCAN+rVV10", "starting_structure": "a calculated one from the Materials Project"}, "values": {"sites": {"U": {"Vzz_1e21_V_per_m2": 96.4, "asymmetry": 0.19, "Vzz_axis": "towards a neighbouring O"}, "O1": {"Vzz_1e21_V_per_m2": 1.42, "asymmetry": 0.14, "isotope": "17O", "quadrupole_coupling_size_MHz": 0.882, "highest_NQR_line_MHz": 0.264}, "O2": {"Vzz_1e21_V_per_m2": 8.56, "asymmetry": 0.43, "isotope": "17O", "quadrupole_coupling_size_MHz": 5.3, "highest_NQR_line_MHz": 1.54}, "H": {"Vzz_1e21_V_per_m2": 3.43, "asymmetry": 0.06, "isotope": "2H", "quadrupole_coupling_size_MHz": 0.237, "highest_NQR_line_MHz": 0.181}}}, "ground_state": {"method": "r²SCAN+rVV10", "program": "dft", "energy_above_hull_meV_per_atom": 13, "magnetic_order": "none"}, "notes_on_the_results": {"notes": ["The remaining notes are on the crystal's structure and ground state.", "The crystal lies 13 meV per atom above another structure of this formula, one from the Materials Project in space group Cmce."]}, "run_times": {"this_property": ["r²SCAN+rVV10 single point with electric field gradients (28 atoms, 120 k-points, 800 eV cutoff): 67 s on 16 vCPUs (AMD EPYC)."]}}